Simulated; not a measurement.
{"formula": "FeSeO4", "space_group": "Pmn2_1", "property": "effective masses", "method": {"name": "r²SCAN+U without spin–orbit coupling or phonons, as the bare bands' conductivity masses, averaged over each edge's carriers at 300 K", "program": "The DFT code and BoltzTraP2 26.3.1"}, "notes": ["A carrier's mass is the harmonic mean over directions.", "The distance to the next band is the least at one k-point, among the states within 0.1 eV of the edge.", "The moments are held in their order, which a real crystal may have lost at 300 K. Another order, even of nearly the same energy, can halve or double a heavy mass.", "Values are capped at 50 mₑ. A heavier mass is only rough, and the interpolation's noise can make it far too light.", "These masses can depend strongly on the U, and with the same U two codes differed by a quarter in one of our tests. Real carriers in such a crystal may hop as small polarons, which are left out.", "The remaining notes are on the crystal's structure and ground state.", "In our tests on oxides, the gap in r²SCAN with a U missed measured ones by 0.5 eV on average, and was about as often too wide as too narrow.", "r²SCAN+U can choose the wrong magnetic order, or give one to a crystal that really has none."], "caution": "Some of these results are doubtful; see the notes after them.", "values": {"electron_mass_mₑ": 0.47, "electron_masses_by_direction_mₑ": {"along b": 0.44, "along c": 0.45, "along a": 0.54}, "electron_density_of_states_mass_mₑ": 0.46, "effective_density_of_conduction_states_at_300_K_per_cm3": 7.9e+18, "distance_to_the_next_conduction_band_of_its_spin_eV": 1.04, "hole_mass_mₑ": 29, "hole_masses_by_direction_mₑ": {"along a": 23, "along c": 25, "along b": "over 50"}, "hole_density_of_states_mass_mₑ": 16, "effective_density_of_valence_states_at_300_K_per_cm3": 1.6e+21, "distance_to_the_next_valence_band_of_its_spin_eV": 0.0}, "structure": {"cell": {"a": 6.103, "b": 4.963, "c": 4.833}, "sites": [["Fe", "2a", 0, 0.0682, 0], ["Se", "2a", 0, 0.6575, 0.4422], ["O", "2a", 0, 0.3465, 0.3389], ["O", "2a", 0, 0.6883, 0.7784], ["O", "4b", 0.2102, 0.8287, 0.3045]], "relaxed_in": "r²SCAN+U (U = 2.5 eV on Fe)", "starting_structure": "a calculated one from the Alexandria database"}, "ground_state": {"method": "r²SCAN+U", "program": "dft", "energy_above_hull_meV_per_atom": 116, "magnetic_order": "antiferromagnetic"}, "notes_on_the_results": {"notes": ["Holes: 22.9 mₑ along a, 25.4 along c and 52 along b, with a harmonic mean of 29.3. Their density-of-states mass, with all bands and valleys, is 15.7 mₑ. At the edge's own wavevector, the next band of its spin lies 0.16 eV lower. Among the states within 0.1 eV of the edge, that vertical distance falls to zero.", "The magnetic cell is twice as large as the crystal's primitive cell. That folds the bands, so the next band can be the same one, brought from another wavevector.", "The remaining notes are on the crystal's structure and ground state.", "Another structure of this formula, one from the Materials Project in space group Cmcm, lies 40 meV per atom below the crystal."], "on_the_method": {"known_error": "We have no test on magnets or on bands as narrow as its holes', whose masses depend strongly on the functional and the U, and whose real carriers often hop as small polarons."}}, "run_times": {"this_property": ["r²SCAN+U single point with band energies, 6 runs (24 atoms, 120 k-points, spin-polarised): from 24 s (bands at 25 k-points) to 2.3 min (bands at 320 k-points) on 16 vCPUs (AMD EPYC), summing to 7.1 min.", "BoltzTraP2, band interpolation and Boltzmann transport (24 atoms, 6 bands, 238 irreducible k-points): 9 s on 4 vCPUs (AMD EPYC).", "Together these used 1.9 vCPU-hours."]}}